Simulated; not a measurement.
{"formula": "Fe2P2O7", "space_group": "P-1", "property": "lattice thermal conductivity", "of": {"temperature_K": 300}, "method": {"name": "harmonic phonons by finite displacements in r²SCAN+U", "program": "Our DFT code for the forces and phonopy 4.13 for the interpolation, with our own scripts for the force constants and sums", "known_error": "In our tests of r²SCAN, 11 of 136 crystals with a measured structure had an imaginary mode, and in 7 crystals whose lowest mode was at 20i to 73i cm⁻¹, VASP's lay within 9 cm⁻¹ of it."}, "notes": ["Wavevectors q are in the reciprocal axes of the conventional cell.", "The remaining notes are on the crystal's structure and ground state.", "In our tests on oxides, the gap in r²SCAN with a U missed measured ones by 0.5 eV on average, and was about as often too wide as too narrow.", "r²SCAN+U can choose the wrong magnetic order, or give one to a crystal that really has none."], "values": {"conductivity_W_per_m_K": null}, "structure": {"cell": {"a": 4.502, "b": 5.254, "c": 5.525, "alpha": 103.67, "beta": 97.92, "gamma": 99.14}, "sites": [["Fe", "2i", 0.4825, 0.3184, 0.6994], ["P", "2i", 0.0915, 0.7843, 0.7868], ["O", "1a", 0, 0, 0], ["O", "2i", 0.2125, 0.3812, 0.3699], ["O", "2i", 0.2761, 0.9355, 0.6356], ["O", "2i", 0.2788, 0.6226, 0.9196]], "relaxed_in": "r²SCAN+U (U = 2.5 eV on Fe)", "starting_structure": "a measured one from the Crystallography Open Database"}, "ground_state": {"method": "r²SCAN+U", "program": "our DFT code", "energy_above_hull_meV_per_atom": 0, "magnetic_order": "antiferromagnetic"}, "notes_on_the_results": {"notes": ["No conductivity was calculated, since the Boltzmann equation needs every phonon to be real.", "There are imaginary modes at 4 of the 8 wavevectors that were calculated. The lowest calculated mode is 45i cm⁻¹ at q = (1/2, 1/2, 0). It has 68% of its kinetic energy on O and 24% on Fe. O moves furthest. So the crystal would distort at 0 K, unless zero-point motion prevents it. Heat can make such a structure stable, which harmonic phonons can't show. The interpolation between the waves goes down to 60i cm⁻¹, which may be its own error.", "The remaining notes are on the crystal's structure and ground state.", "The crystal's relaxation began in space group P1 with 11 atoms in the primitive cell, and ended within 0.03 Å of the higher symmetry of space group P-1."]}, "run_times": {"this_property": ["Our DFT code, r²SCAN+U single point, 163 runs (spin-polarised): from 16 s (22 atoms, 72 k-points) to 1.7 min (44 atoms, 36 k-points) on 16 vCPUs, summing to 1.7 h.", "Our DFT code, PBEsol+U single point, 5 runs (22 atoms, spin-polarised): from 7 s (24 k-points, light settings) to 44 s (180 k-points) on 4 vCPUs, summing to 1.7 min.", "Our DFT code, PBEsol+U search for the lowest filling of the orbitals, 2 runs (22 atoms, 16 k-points, spin-polarised, light settings): 10 to 71 s each on 4 vCPUs (Intel Xeon).", "Our DFT code, PBEsol+U relaxation (22 atoms, 40 k-points, spin-polarised, 6 steps): 19 s on 16 vCPUs (AMD EPYC).", "Our DFT code, PBEsol+U single point with band energies (22 atoms, 180 k-points, bands at 147 k-points, spin-polarised): 36 s on 16 vCPUs (AMD EPYC).", "Our DFT code, PBEsol+U single point with band energies (22 atoms, 180 k-points, bands at 37 k-points, spin-polarised): 4 s on one H100 GPU.", "Our DFT code, PBEsol+U DFPT permittivity and Born charges with their ground state (22 atoms, 40 k-points, spin-polarised): 4.0 min on 16 vCPUs (AMD EPYC).", "phonopy, phonon spectrum and thermal properties from given force constants (11 atoms): 8 s on 4 vCPUs (AMD EPYC).", "phonopy, phonon density of states from given force constants (11 atoms): 4 s on 4 vCPUs (AMD EPYC).", "Together these used 28 vCPU-hours and 4 s of an H100."]}}